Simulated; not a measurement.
{"formula": "MnWN2", "space_group": "Pbcm", "property": "relaxed structure and formation energy", "method": {"name": "r²SCAN", "program": "our DFT code", "known_error": "On compounds other than oxides and halides in our tests, it missed measured formation enthalpies by 0.06 eV per atom and volumes by 1.6% on average. Its competing phases and elements may have used any of our builds. Put on one zero, their energies agreed within 0.13 meV per atom in nine of ten, but about one magnetic run in fifty ended in another state."}, "notes": ["A learned potential took the relaxation's first steps, and DFT finished it. No distortion of lower symmetry was looked for, except any that an order of spins or orbitals brings, so the crystal may be unstable against one.", "The values with spin–orbit coupling rest on a further run, with no atom moved and the spins started along c. All the others leave it out. In our tests on six compounds, our DFT code and VASP differed by 0.01 eV per atom on average in the coupling's effect on the formation energy.", "The hull is built from a list of measured and predicted phases of these elements, in the same method. Most of those were relaxed by a learned potential and then loosely by DFT, which in a few left the potential's cell as it was.", "In our tests the cohesive energies of 22 transition metals missed by 0.4 eV per atom on average, and a compound carries its elements' errors in proportion.", "Its gap is called direct or indirect in the zone of the magnetic cell, which is twice as large as the crystal's primitive cell and folds its bands.", "r²SCAN can choose the wrong magnetic order, or give one to a crystal that really has none."], "caution": "Some of these results are doubtful; see the notes after them.", "structure": {"cell": {"a": 2.9, "b": 5.04, "c": 11.113}, "sites": [["Mn", "4c", 0.2087, 0.25, 0], ["W", "4d", 0.2504, 0.2498, 0.25], ["N", "8e", 0.2524, 0.5828, 0.133]], "relaxed_in": "r²SCAN", "before_relaxation": {"source": "a calculated one from the Alexandria database", "space_group": "P6_3/mmc", "cell": {"a": 2.873, "c": 10.802}, "sites": [["Mn", "2a", 0, 0, 0], ["W", "2b", 0, 0, 0.25], ["N", "4f", "1/3", "2/3", 0.125]]}}, "values": {"formation_energy_eV_per_atom": -0.627, "energy_above_hull_meV_per_atom": 0, "cohesive_energy_eV_per_atom": 5.82, "band_gap_eV": 0.59, "gap_is_direct": false, "least_direct_gap_eV": 0.96, "density_g_per_cm3": 10.91, "volume_Å3_per_atom": 10.15, "magnetic_order": "antiferromagnetic", "kind_of_order_is_decided_in_this_method": true, "net_moment_μB_per_formula_unit": 0.0, "formation_energy_with_spin_orbit_eV_per_atom": -0.61, "band_gap_with_spin_orbit_eV": 0.58, "dimensions_of_bonding": 3, "is_polar": false, "nearest_neighbours_Å": {"W–N": 2.12, "Mn–N": 2.16}, "neighbours": {"Mn": "6 N (2 at 2.16, 2 at 2.24 and 2 at 2.31 Å), 2 W at 2.78 Å and 6 Mn (2 at 2.80, 2 at 2.90 and 2 at 3.03 Å) [MnN₆ octahedron, angles 79 to 104°]", "W": "6 N (4 at 2.12 and 2 at 2.13 Å), 2 Mn at 2.78 Å and 6 W (2 at 2.90 and 4 at 2.91 Å) [WN₆ trigonal prism]", "N": "3 W (2 at 2.12 and 1 at 2.13 Å) and 3 Mn (1 at 2.16, 1 at 2.24 and 1 at 2.31 Å)"}, "lowest_mixture_of_other_formulas": [{"formula": "Mn3N2", "space_group": "I4/mmm", "share_of_atoms": 0.417, "formation_energy_eV_per_atom": -0.585, "structure_is_from": "the Materials Project"}, {"formula": "W2N3", "space_group": "Cm", "share_of_atoms": 0.417, "formation_energy_eV_per_atom": -0.562, "structure_is_from": "the Materials Project"}, {"formula": "WN", "space_group": "Pm-3m", "share_of_atoms": 0.167, "formation_energy_eV_per_atom": -0.481, "structure_is_from": "OQMD"}], "energy_above_that_mixture_meV_per_atom": -69}, "notes_on_the_results": {"notes": ["The crystal's relaxation began in space group P6_3/mmc with 8 atoms in the primitive cell, and didn't keep that symmetry.", "Through its 6 N, Mn shares faces with 2 W, edges with 6 Mn, and corners with 12 W. Through its 6 N, W shares faces with 2 Mn, edges with 6 W, and corners with 12 Mn.", "The formation energy is relative to antiferromagnetic δ-Mn (lower in r²SCAN than its usual form), bcc W and N₂ molecules.", "Another structure of this formula, one from our own calculations in space group R3m, lies 3 meV per atom below the crystal, which counts as a tie, and has nearly the same volume.", "A non-collinear magnetic order, of which none was calculated, is likely to be lower.", "Without a U, the gap in r²SCAN of a compound with moments on an open d shell can be several times too narrow."]}, "run_times": {"relaxation_and_ground_state": ["The learned potential PET-OMat, first guess at the structure, which DFT may not use (8 atoms): 9 s on 4 vCPUs (AMD EPYC).", "Our DFT code, r²SCAN single point, 5 runs (spin-polarised): from 8 s (8 atoms, 192 k-points) to 23 s (16 atoms, 288 k-points, light settings) on 4 vCPUs, summing to 71 s.", "Our DFT code, r²SCAN single point, 10 runs (spin-polarised): from 7 s (16 atoms, 252 k-points) to 77 s (32 atoms, 500 k-points) on 16 vCPUs, summing to 4.0 min.", "Our DFT code, r²SCAN relaxation, 5 runs (spin-polarised): from 14 s (8 atoms, 676 k-points, 8 steps) to 27 s (32 atoms, 60 k-points, 7 steps) on 16 vCPUs, summing to 1.8 min.", "Our DFT code, r²SCAN single point with band energies, 3 runs (32 atoms, spin-polarised): from 14 s (48 k-points, bands at 14 k-points) to 55 s (500 k-points, bands at 103 k-points) on 16 vCPUs (AMD EPYC), summing to 1.8 min.", "Our DFT code, r²SCAN+SOC single point with band energies (32 atoms, 48 k-points, bands at 14 k-points): 53 s on 16 vCPUs (AMD EPYC).", "Together these used 2.4 vCPU-hours."]}}